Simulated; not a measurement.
{"formula": "AgBiSeF2", "space_group": "Cmcm", "property": "refractive index and optical absorption", "method": {"name": "r²SCAN by independent particles, moved to HSE06's gap, without excitons, local fields, phonons or spin–orbit coupling", "program": "dft", "known_error": "In our tests on 54 crystals with direct gaps over 1.2 eV, it missed the refractive index measured below the gap by 3% on average, while Abbe numbers were about a quarter too high, and absorption near the edge was often only half the measured."}, "notes": ["If p, d or f levels of Bi form a band edge, spin–orbit coupling mixes them, which can brighten a weak or forbidden transition, though not one that parity forbids, and can shrink the spread between polarisations.", "The onsets share the error of HSE06's gap. In our tests on 56 compounds of Tl, Pb or Bi, HSE06 without spin–orbit coupling missed the measured gap by 0.5 eV on average, and was usually too wide.", "Coordinates of k are in the reciprocal axes of the conventional cell.", "The remaining notes are on the crystal's structure and ground state.", "r²SCAN puts Cu's and Ag's filled d levels too high, so such a compound's gap is typically 1 to 2 eV too narrow, and can close.", "With spin–orbit coupling a gap in r²SCAN is usually too narrow, so it needn't be nearer the real one than the gap without."], "caution": "Some of these results are doubtful; see the notes after them.", "structure": {"cell": {"a": 3.932, "b": 15.316, "c": 7.216}, "sites": [["Ag", "4a", 0, 0, 0], ["Bi", "4c", 0, 0.2597, 0.25], ["Se", "4c", 0, 0.8921, 0.25], ["F", "8f", 0, 0.3001, 0.5636]], "relaxed_in": "r²SCAN", "starting_structure": "a calculated one from the Open Quantum Materials Database"}, "values": {"refractive_index_at_long_wavelengths": 2.29, "electronic_permittivity": 5.25, "refractive_index_at_589_nm": 2.44, "refractive_index_at_589_nm_by_polarisation": {"along a": 2.53, "along b": 2.56, "along c": 2.23}, "birefringence_at_long_wavelengths": 0.254, "birefringence_at_589_nm": 0.324, "abbe_number": 11, "onset_of_direct_absorption_at_1_per_μm_eV": 3.18, "onset_above_band_gap_eV": 0.53, "onset_of_direct_absorption_at_10_per_μm_eV": 3.52, "direct_absorption_at_589_nm_per_μm": 0, "efficiency_of_an_ideal_solar_cell_0.5_μm_thick_by_direct_absorption_percent": 2.9}, "ground_state": {"method": "r²SCAN", "program": "dft", "energy_above_hull_meV_per_atom": 104, "magnetic_order": "none"}, "notes_on_the_results": {"notes": ["Every transition is moved up by 0.54 eV, which makes the least direct gap 2.99 eV, as in HSE06. The band gap in HSE06 is 2.65 eV, and without phonons nothing is absorbed between the two.", "The transition across r²SCAN's least direct gap, at a point near k = (0, 0.82, 0), is weak: its Kane energy 2|p|²/m is 0.16 eV, as a mean over polarisations (0.47 along a, 0.00 along b and 0.00 along c). The first transition at that point whose mean Kane energy is 1 eV or more lies 0.26 eV higher.", "Some polarisation reaches 1 per μm at 3.04 eV, and at 3.35 eV all of them do, a spread of 0.31 eV. By axis, it is first reached at 3.04 eV along a, 3.28 eV along b and 3.35 eV along c.", "Up to 10 eV, the mean ε₂, smoothed by 0.1 eV, has peaks of 8.5 at 4.8 eV and 6.0 at 7.1 eV.", "Sunlight (AM1.5G) offers 4.5 mA/cm² above the band gap of 2.65 eV, of which a film 500 nm thick on a mirror, with no reflection at its front, absorbs 1.4 by direct transitions. With only the radiative loss of a perfect absorber with that gap, a film's efficiency would be 2.9%. With so indirect a gap a real film also absorbs with a phonon's help, as silicon does, and could be far more efficient.", "Spin–orbit coupling, which is left out, narrows the least direct gap by 0.25 eV, and may move the onsets by as much. The Abbe number would be lower, with the edge so near to blue light."]}, "run_times": {"this_property": ["HSE06 single point with band energies (10 atoms, 48 k-points, bands at 2 k-points): 18 s on 16 vCPUs (AMD EPYC).", "r²SCAN single point with independent-particle optics (10 atoms, 80 k-points, 106 bands, k·p interpolation between the k-points): 47 s on 4 vCPUs (AMD EPYC).", "r²SCAN single point with independent-particle optics (10 atoms, 80 k-points, 1 k-point for the optics, 17 empty bands): 16 s on 4 vCPUs (AMD EPYC).", "Together these used 9.0 vCPU-minutes."]}}